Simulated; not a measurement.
{"formula": "SrMg11Pd", "space_group": "C2/m", "property": "electric field gradients and quadrupole couplings", "method": {"name": "r²SCAN", "program": "our DFT code", "known_error": "In our tests on 74 crystals, 83 quadrupole couplings of various elements lay typically 10% from the measured ones, and within 25% four times in five, though small ones can be far off."}, "notes": ["The gradients are for atoms at rest. Vzz is the tensor's principal value of largest size. A coupling is the size of eQVzz/h, for the isotope's tabulated quadrupole moment Q (Stone, IAEA, INDC(NDS)-0833, 2021). A site's number counts its element's sites in the structure's order.", "The gradient at Pd is what is left of large parts that cancel. In our repeats of gradients over 0.3 × 10²¹ V/m² that passed our other checks, our DFT code's and VASP's sizes differed by over a quarter at 3 of 36 sites of Pd and 12 of 55 of Pt."], "caution": "Some of these results are doubtful; see the notes after them.", "structure": {"cell": {"a": 5.737, "b": 14.522, "c": 7.759, "beta": 110.13}, "sites": [["Sr", "2a", 0, 0, 0], ["Mg", "2c", 0, 0, 0.5], ["Mg", "4e", 0.25, 0.25, 0], ["Mg", "8j", 0.0979, 0.3945, 0.2287], ["Mg", "8j", 0.1872, 0.1713, 0.3622], ["Pd", "2d", 0, 0.5, 0.5]], "relaxed_in": "r²SCAN", "starting_structure": "a calculated one from the Alexandria database"}, "values": {"sites": {"Sr": {"Vzz_1e21_V_per_m2": 1.17, "asymmetry": 0.56, "isotope": "87Sr", "quadrupole_coupling_size_MHz": 8.65, "highest_NQR_line_MHz": 1.4}, "Mg1": {"Vzz_1e21_V_per_m2": -1.23, "asymmetry": 0.0, "Vzz_axis": "towards a neighbouring Pd", "isotope": "25Mg", "quadrupole_coupling_size_MHz": 5.92, "highest_NQR_line_MHz": 1.78}, "Mg2": {"Vzz_1e21_V_per_m2": 0.48, "asymmetry": 0.52, "Vzz_axis": "at 84° to its shortest bond (to Mg)", "isotope": "25Mg", "quadrupole_coupling_size_MHz": 2.32, "highest_NQR_line_MHz": 0.665}, "Mg3": {"Vzz_1e21_V_per_m2": -1.03, "asymmetry": 0.53, "Vzz_axis": "at 17° to its shortest bond (to Pd)", "isotope": "25Mg", "quadrupole_coupling_size_MHz": 4.98, "highest_NQR_line_MHz": 1.42}, "Mg4": {"Vzz_1e21_V_per_m2": -0.49, "asymmetry": 0.66, "Vzz_axis": "at 16° to its shortest bond (to Pd)", "isotope": "25Mg", "quadrupole_coupling_size_MHz": 2.34, "highest_NQR_line_MHz": 0.654}, "Pd": {"Vzz_1e21_V_per_m2": -1.62, "asymmetry": 0.77, "isotope": "105Pd", "quadrupole_coupling_size_MHz": 25.9, "highest_NQR_line_MHz": 7.11}}}, "ground_state": {"method": "r²SCAN", "program": "our DFT code", "energy_above_hull_meV_per_atom": 25, "magnetic_order": "none"}, "notes_on_the_results": {"notes": ["At Mg2, a coarser mesh of k-points changes the gradient by 5%.", "At Sr and Pd, a coarser mesh of k-points may change the gradient by up to a quarter, or by 0.04 × 10²¹ V/m² where it is small."]}, "run_times": {"this_property": ["Our DFT code, r²SCAN single point with electric field gradients, 2 runs (13 atoms): 14 s (375 k-points) and 25 s (768 k-points) on 16 vCPUs (AMD EPYC)."]}}